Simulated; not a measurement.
{"series": "Hf0.5Zr0.5O2 with n Sr on cation sites and n anion vacancies, in a cell of 32 formula units, as a (111) film at +2% strain", "what_changes": "the number n", "about": "These values are gathered from the members' own records, and the series may have further members that aren't given here. A pair of members is compared in the methods that have both. The methods disagree on it if two put it in opposite orders, each by more than any stated margin, and it's otherwise too close to tell if one is within that margin. Signs are counted likewise. A percentage is null where the mean size is within the margin. Agreement between methods doesn't show that they're right.", "quantities": [{"quantity": "the monoclinic (P2₁/c) phase's energy over that of the polar phase in the film's named orientation, in meV per formula unit"}, {"quantity": "the tetragonal (P4₂/nmc) phase's energy over that of the polar phase in the film's named orientation, in meV per formula unit"}, {"quantity": "the best-oriented polar phase's energy over that of the polar phase in the film's named orientation, in meV per formula unit"}, {"quantity": "the polar phase's gap, in eV", "methods_and_checks": ["DFT, from structures that the learned potential PET-MAD proposed. Each semilocal functional has its own relaxations, and any other method is a single point on those of r²SCAN+rVV10. A film is a bulk cell, strained from its own composition's stress-free polar phase. The gap counts a defect's level. The nearest checks against measurements follow. The HSE06 gap, against a film of Hf0.5Zr0.5O2: 6% too high on 1 value (mark 10%). This met our marks."], "agreement": {"margin": 0.03, "all methods": {"on_each_pair's_order": {"agree": 2, "disagree": 0, "too_close_to_tell": 1}}}}, {"quantity": "the barrier to uniform reversal by the tetragonal structure, in meV per formula unit"}, {"quantity": "the barrier to uniform reversal across the cation planes, in meV per formula unit"}, {"quantity": "the barrier on the lowest free path found, in meV per formula unit"}, {"quantity": "the polarisation that reverses by the tetragonal structure, in μC/cm²", "methods_and_checks": ["DFT, from structures that the learned potential PET-MAD proposed. Each semilocal functional has its own relaxations, and any other method is a single point on those of r²SCAN+rVV10. A film is a bulk cell, strained from its own composition's stress-free polar phase. The nearest checks against measurements follow, for r²SCAN+rVV10. The polarisation by the tetragonal route, against spontaneous ones inferred from Y-doped HfO2 films: 12% off on 3 values (mark 20%). This met our marks. That polarisation, against √3 times the remanent one of (111) HfO2 films with Ce, Y or Zr: 2.1 times as large on 5 values (mark 20%); the changes are 46% off; 2 of 2 go the right way. This missed our marks. A remanent value counts only the part of a film that is polar and switches."], "agreement": {"margin": 0.3, "all methods": {"on_each_pair's_order": {"agree": 1, "disagree": 0}}}}, {"quantity": "the polarisation that reverses across the cation planes, in μC/cm²", "methods_and_checks": ["DFT, from structures that the learned potential PET-MAD proposed. Each semilocal functional has its own relaxations, and any other method is a single point on those of r²SCAN+rVV10. A film is a bulk cell, strained from its own composition's stress-free polar phase. The nearest checks against measurements follow, for r²SCAN+rVV10. The polarisation by the tetragonal route, against spontaneous ones inferred from Y-doped HfO2 films: 12% off on 3 values (mark 20%). This met our marks. That polarisation, against √3 times the remanent one of (111) HfO2 films with Ce, Y or Zr: 2.1 times as large on 5 values (mark 20%); the changes are 46% off; 2 of 2 go the right way. This missed our marks. A remanent value counts only the part of a film that is polar and switches."], "agreement": {"margin": 0.3, "all methods": {"on_each_pair's_order": {"agree": 1, "disagree": 2}}}}]}